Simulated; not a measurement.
{"formula": "CuInSe2", "space_group": "I-42d", "property": "surface energy and work function", "of": {"face": "(1 1 0)", "termination": "Se, with CuIn at 0.12 Å beneath it as cut"}, "method": {"name": "r²SCAN on a slab", "program": "dft", "known_error": "In our r²SCAN tests, work functions were 0.2 eV too low on average and up to 0.7 (37 faces of 16 crystals), and five elements' mean surface energies within 21% of measurement; compounds' are untested."}, "notes": ["The surface stress is rough: in our test on one face of a metal, it went from 0.8 to 1.9 N/m with the mesh and the thickness.", "The cut breaks 4.2 Cu–Se (2.42 Å) and 4.2 In–Se (2.62 Å) bonds per nm², for the two new faces together.", "The slab is bare and stoichiometric. A learned potential (PET-OMat) chose its cut and starting positions, from which r²SCAN relaxed it. A reconstruction may have been missed, and no other thickness was tried.", "The remaining notes are on the crystal's structure and ground state.", "r²SCAN puts Cu's and Ag's filled d levels too high, so such a compound's gap is typically 0.6 to 1.1 eV too narrow, and can close."], "caution": "Some of these results are doubtful; see the notes after them.", "values": {"surface_energy_J_per_m2": 0.41, "work_function_eV": null, "tensile_surface_stress_averaged_over_directions_N_per_m": 0.3, "outer_atoms_move_out_from_slab_middle_A": {"Se": -0.03}}, "structure": {"cell": {"a": 5.803, "c": 11.672}, "sites": [["Cu", "4a", 0, 0, 0], ["In", "4b", 0, 0, 0.5], ["Se", "8d", 0.2203, 0.25, 0.125]], "relaxed_in": "r²SCAN", "starting_structure": "a measured one from the Crystallography Open Database", "slab": {"atoms": 24, "thickness_A": 12.3, "surface_cell": {"a": 7.13, "b": 7.13, "gamma": 109.8}}}, "measured": ["The measured ionisation energy is 5.65 eV, on the (011) face, by photoelectron spectroscopy, on a cleaved single crystal (quoted by Hinuma et al., Physical Review B, 2012).", "A measured value depends on the face, and on how clean and flat the surface was."], "ground_state": {"method": "r²SCAN", "program": "dft", "energy_above_hull_meV_per_atom": 0, "magnetic_order": "none"}, "notes_on_the_results": {"notes": ["The crystal has next to no gap, but the slab has one of 0.69 eV, and its Fermi level is taken at the middle of that. So its levels are unreliable, and aren't given as values."]}, "run_times": {"this_property": ["The learned potential PET-OMat, screening and relaxations of candidate slabs, 3 runs (at most 112 atoms): from 48 s (1 face) to 4.5 min (13 faces) on 16 vCPUs (AMD EPYC), summing to 6.4 min.", "r²SCAN relaxation in a fixed cell, 4 runs (cell with vacuum): from 4.8 min (24 atoms, 42 k-points, 6 steps) to 64 min (48 atoms, 25 k-points, 7 steps) on 16 vCPUs, summing to 86 min.", "r²SCAN single point, 5 runs: from 50 s (16 atoms, 588 k-points) to 6.4 min (48 atoms, 49 k-points, cell with vacuum) on 16 vCPUs, summing to 17 min.", "r²SCAN single point, 3 runs (8 atoms): from 59 s (1,024 k-points) to 2.7 min (1,040 k-points) on 4 vCPUs (AMD EPYC), summing to 5.2 min.", "r²SCAN single point with band energies, 4 runs (cell with vacuum): from 1.8 min (24 atoms, 64 k-points, bands at 20 k-points) to 11 min (48 atoms, 49 k-points, bands at 20 k-points) on 16 vCPUs (AMD EPYC), summing to 19 min.", "Together these used 34 vCPU-hours.", "These runs were for 4 cuts of its faces together."]}}